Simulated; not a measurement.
{"formula": "LuBiO3", "space_group": "Pnma", "property": "phonon spectrum", "method": {"name": "harmonic phonons by finite displacements in r²SCAN", "program": "The DFT code for the forces and phonopy 4.13 for the interpolation, with our own scripts for the force constants and sums", "known_error": "In our tests of r²SCAN on insulators without moments, the highest optical frequency at Γ, without any longitudinal shift, was typically 1.3% from the measured one (91 crystals) and the entropy at 298 K 1.2% (62), with nine in ten within about 6 and 4%, but one soft polar mode was 30% too low."}, "notes": ["The force constants are from frozen waves at 8 distinct wavevectors, on a superlattice that is at least 11 Å across.", "The LO–TO splitting is from Born charges and ε∞ found by perturbation theory with r²SCAN.", "The optical frequencies at Γ are without the shift of the longitudinal modes.", "The sums over the modes are given whether or not the crystal survives to each temperature, and leave out anharmonicity and thermal expansion.", "An instability between the calculated wavevectors could be missed, as could a weak one to a uniform strain.", "The Debye temperature is that of a Debye spectrum with the same mean frequency, and can lie far from the usual one, which rests on the sound waves.", "The dispersion's lines are in the reciprocal axes of the conventional cell, and run from Γ up to the wave that doubles the primitive cell. A point with * is interpolated, which is least sure for the lowest branches, and can make a real mode imaginary. At ζ = 0 the longitudinal modes have their shift for that direction.", "Wavevectors q are in the reciprocal axes of the conventional cell.", "The vibrations are calculated without spin–orbit coupling, which can shift them with such heavy atoms.", "The remaining notes are on the crystal's structure and ground state.", "With spin–orbit coupling a gap in r²SCAN is usually too narrow, so it needn't be nearer the real one than the gap without."], "structure": {"cell": {"a": 6.122, "b": 8.282, "c": 5.683}, "sites": [["Lu", "4a", 0, 0, 0], ["Bi", "4c", 0.0333, 0.25, 0.4878], ["O", "4c", 0.4538, 0.25, 0.639], ["O", "8d", 0.1828, 0.5635, 0.669]], "relaxed_in": "r²SCAN", "starting_structure": "a calculated one from the Open Quantum Materials Database"}, "values": {"has_imaginary_modes": false, "highest_frequency_cm-1": 595, "optical_frequencies_at_gamma_cm-1": [61, 66, 72, 75, 80, 88, 92, 96, 102, 103, 104, 109, 117, 118, 126, 144, 148, 156, 162, 164, 166, 168, 187, 197, 200, 220, 232, 239, 242, 245, 266, 271, 297, 300, 324, 350, 375, 381, 383, 386, 391, 394, 395, 408, 408, 420, 426, 431, 449, 456, 474, 487, 506, 517, 562, 565, 576], "highest_longitudinal_frequency_at_gamma_cm-1": 595, "frequencies_at_zone_boundary_cm-1": {"q = (1/2, 0, 1/2)": [33, 33, 61, 61, 80, 80, 82, 82, 88, 88, 95, 95, 96, 96, 98, 98, 122, 122, 147, 147, 162, 162, 176, 176, 179, 179, 194, 194, 220, 220, 247, 247, 248, 248, 271, 271, 337, 337, 359, 359, 372, 372, 387, 387, 391, 391, 402, 402, 444, 444, 445, 445, 469, 469, 508, 508, 571, 571, 583, 583], "q = (0, 1/2, 0)": [47, 47, 51, 51, 69, 69, 73, 73, 88, 88, 95, 95, 112, 112, 117, 117, 135, 135, 138, 138, 164, 164, 171, 171, 176, 176, 213, 213, 220, 220, 252, 252, 257, 257, 270, 270, 319, 319, 372, 372, 383, 383, 392, 392, 408, 408, 413, 413, 444, 444, 447, 447, 481, 481, 509, 509, 557, 557, 569, 569], "q = (1/2, 0, 0)": [52, 52, 53, 53, 62, 62, 78, 78, 88, 88, 101, 101, 103, 103, 123, 123, 128, 128, 144, 144, 162, 162, 172, 172, 172, 172, 199, 199, 215, 215, 231, 231, 261, 261, 290, 290, 343, 343, 364, 364, 372, 372, 385, 385, 417, 417, 422, 422, 438, 438, 446, 446, 465, 465, 491, 491, 563, 563, 588, 588], "q = (0, 0, 1/2)": [53, 53, 53, 53, 68, 68, 69, 69, 84, 84, 96, 96, 106, 106, 126, 126, 137, 137, 143, 143, 153, 153, 165, 165, 168, 168, 180, 180, 221, 221, 228, 228, 248, 248, 294, 294, 348, 348, 350, 350, 364, 364, 400, 400, 409, 409, 418, 418, 419, 419, 443, 443, 498, 498, 519, 519, 561, 561, 575, 575], "q = (1/2, 1/2, 0)": [56, 56, 56, 56, 75, 75, 75, 75, 82, 82, 82, 82, 127, 127, 127, 127, 143, 143, 143, 143, 157, 157, 157, 157, 179, 179, 179, 179, 227, 227, 227, 227, 268, 268, 268, 268, 358, 358, 358, 358, 391, 391, 391, 391, 416, 416, 416, 416, 442, 442, 442, 442, 477, 477, 477, 477, 574, 574, 574, 574], "q = (0, 1/2, 1/2)": [56, 56, 57, 57, 70, 70, 73, 73, 76, 76, 81, 81, 129, 129, 140, 140, 140, 140, 145, 145, 147, 147, 156, 156, 171, 171, 182, 182, 222, 222, 236, 236, 258, 258, 259, 259, 339, 339, 348, 348, 377, 377, 408, 408, 412, 412, 417, 417, 428, 428, 438, 438, 496, 496, 523, 523, 557, 557, 575, 575], "q = (1/2, 1/2, 1/2)": [63, 63, 63, 63, 77, 77, 77, 77, 87, 87, 87, 87, 96, 96, 96, 96, 142, 142, 142, 142, 167, 167, 167, 167, 179, 179, 179, 179, 230, 230, 230, 230, 258, 258, 258, 258, 354, 354, 354, 354, 377, 377, 377, 377, 408, 408, 408, 408, 443, 443, 443, 443, 483, 483, 483, 483, 579, 579, 579, 579]}, "dispersion_cm-1": {"(ζ, 0, 0)": {"ζ = 0": [0, 0, 0, 61, 66, 72, 75, 80, 88, 92, 96, 102, 103, 104, 109, 118, 119, 126, 148, 151, 156, 162, 164, 166, 168, 188, 197, 220, 232, 235, 239, 245, 266, 271, 297, 300, 319, 324, 350, 375, 381, 383, 386, 392, 395, 408, 408, 420, 426, 431, 439, 449, 456, 474, 506, 517, 562, 565, 576, 595], "ζ = 1/4*": [31, 33, 61, 63, 66, 72, 72, 72, 83, 92, 92, 95, 100, 108, 116, 119, 119, 134, 147, 153, 157, 160, 167, 167, 168, 183, 199, 216, 217, 226, 231, 241, 260, 268, 291, 306, 315, 342, 354, 370, 377, 383, 386, 397, 399, 407, 412, 421, 427, 439, 445, 448, 455, 480, 494, 503, 563, 571, 576, 593], "ζ = 1/2": [52, 52, 53, 53, 62, 62, 78, 78, 88, 88, 101, 101, 103, 103, 123, 123, 128, 128, 144, 144, 162, 162, 172, 172, 172, 172, 199, 199, 215, 215, 231, 231, 261, 261, 290, 290, 343, 343, 364, 364, 372, 372, 385, 385, 417, 417, 422, 422, 438, 438, 446, 446, 465, 465, 491, 491, 563, 563, 588, 588]}, "(0, ζ, 0)": {"ζ = 0": [0, 0, 0, 61, 66, 72, 80, 87, 88, 92, 96, 102, 104, 109, 115, 117, 118, 126, 144, 148, 157, 162, 166, 168, 187, 197, 200, 220, 232, 236, 239, 242, 245, 266, 271, 297, 300, 324, 375, 381, 383, 386, 391, 394, 395, 408, 408, 420, 421, 431, 449, 456, 474, 487, 506, 517, 550, 562, 565, 576], "ζ = 1/4*": [25, 27, 43, 62, 67, 68, 72, 82, 85, 97, 99, 102, 102, 109, 112, 117, 124, 131, 142, 155, 156, 163, 164, 166, 184, 187, 203, 218, 227, 229, 241, 246, 256, 264, 267, 282, 312, 323, 373, 376, 379, 392, 393, 395, 398, 399, 416, 416, 433, 437, 448, 454, 476, 485, 506, 514, 552, 563, 564, 574], "ζ = 1/2": [47, 47, 51, 51, 69, 69, 73, 73, 88, 88, 95, 95, 112, 112, 117, 117, 135, 135, 138, 138, 164, 164, 171, 171, 176, 176, 213, 213, 220, 220, 252, 252, 257, 257, 270, 270, 319, 319, 372, 372, 383, 383, 392, 392, 408, 408, 413, 413, 444, 444, 447, 447, 481, 481, 509, 509, 557, 557, 569, 569]}, "(0, 0, ζ)": {"ζ = 0": [0, 0, 0, 61, 66, 72, 75, 80, 88, 92, 96, 102, 103, 104, 109, 117, 118, 127, 144, 148, 156, 163, 164, 166, 172, 187, 200, 220, 232, 237, 242, 245, 245, 266, 271, 297, 300, 350, 375, 381, 383, 386, 391, 394, 395, 403, 408, 420, 426, 431, 449, 456, 474, 487, 497, 506, 562, 565, 573, 576], "ζ = 1/4*": [33, 39, 59, 66, 66, 66, 74, 79, 79, 88, 89, 95, 97, 101, 110, 123, 128, 132, 143, 153, 154, 165, 165, 169, 171, 178, 194, 204, 221, 227, 228, 238, 242, 259, 286, 297, 322, 349, 358, 363, 367, 386, 387, 400, 402, 402, 415, 420, 425, 429, 447, 453, 487, 495, 498, 520, 558, 568, 570, 577], "ζ = 1/2": [53, 53, 53, 53, 68, 68, 69, 69, 84, 84, 96, 96, 106, 106, 126, 126, 137, 137, 143, 143, 153, 153, 165, 165, 168, 168, 180, 180, 221, 221, 228, 228, 248, 248, 294, 294, 348, 348, 350, 350, 364, 364, 400, 400, 409, 409, 418, 418, 419, 419, 443, 443, 498, 498, 519, 519, 561, 561, 575, 575]}}, "density_of_states": {"bin_width_cm-1": 40, "percent_of_modes": [1, 13, 12, 10, 11, 6, 6, 1, 5, 8, 9, 6, 5, 0, 6]}, "mean_frequency_cm-1": 264, "mean_frequency_by_element_cm-1": {"Lu": 130, "Bi": 107, "O": 361}, "debye_temperature_of_the_mean_frequency_K": 506, "widest_gap_cm-1": 25, "branch_groups": [{"branches": 56, "range_cm-1": [0, 525], "kinetic_energy_percent": {"O": 57, "Lu": 21, "Bi": 21}}, {"branches": 4, "range_cm-1": [550, 595], "kinetic_energy_percent": {"O": 97}}], "zero_point_energy_meV_per_atom": 49.0, "vibrational_free_energy_meV_per_atom": {"50 K": 49, "100 K": 46, "200 K": 31, "298 K": 8, "600 K": -104, "1000 K": -309}, "vibrational_entropy_J_per_K_mol_atoms": {"50 K": 3.0, "100 K": 8.7, "200 K": 18.9, "298 K": 26.8, "600 K": 42.7, "1000 K": 55.1}, "isochoric_heat_capacity_J_per_K_mol_atoms": {"50 K": 5.5, "100 K": 11.3, "200 K": 18.1, "298 K": 21.2, "600 K": 23.9, "1000 K": 24.5}, "isochoric_specific_heat_at_298_K_J_per_g_K": 0.245, "mean_on_site_force_constant_N_per_m": {"Lu": 213, "Bi": 210, "O": 138}, "rms_displacement_along_one_axis_at_298_K_Å": {"Lu": 0.068, "Bi": 0.078, "O": 0.092}, "rms_displacement_along_one_axis_at_0_K_Å": {"Lu": 0.03, "Bi": 0.031, "O": 0.06}, "rms_displacement_by_axis_at_298_K_Å": {"Lu": {"a": 0.069, "b": 0.067, "c": 0.069}, "Bi": {"a": 0.075, "b": 0.088, "c": 0.072}, "O": {"a": 0.091, "b": 0.096, "c": 0.087}}}, "ground_state": {"method": "r²SCAN", "program": "dft", "energy_above_hull_meV_per_atom": 36, "magnetic_order": "none"}, "notes_on_the_results": {"notes": ["The zone's boundary is listed only where a wave doubles the cell. The softest mode there has 67% of its kinetic energy on Bi and 24% on Lu.", "The remaining notes are on the crystal's structure and ground state.", "Without spin–orbit coupling, a wide gap in r²SCAN of an oxide of Bi is typically within about 10% of the measured edge of absorption."]}, "run_times": {"this_property": ["r²SCAN single point (20 atoms, 64 k-points): 27 s on 4 vCPUs (AMD EPYC).", "r²SCAN single point, 80 runs: from 14 s (20 atoms, 64 k-points) to 63 s (40 atoms, 32 k-points) on 16 vCPUs (AMD EPYC), summing to 53 min.", "r²SCAN DFPT permittivity and Born charges with their ground state (20 atoms, 36 k-points, further k-points of its own for the field's response): 23 s on 16 vCPUs (AMD EPYC).", "phonopy, phonon spectrum and thermal properties from given force constants (20 atoms): 4 s on 4 vCPUs (AMD EPYC).", "phonopy, phonon density of states from given force constants (20 atoms): 2 s on 4 vCPUs (AMD EPYC).", "phonopy, phonon dispersion from given force constants (20 atoms): 1 s on 4 vCPUs (AMD EPYC).", "Together these used 14 vCPU-hours."]}}